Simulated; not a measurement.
{"formula": "MgAlF5", "space_group": "P2_12_12_1", "property": "band gap", "method": {"name": "HSE06, without phonons or spin–orbit coupling, but for the values that name the coupling", "program": "dft"}, "caution": "The crystal's structure or ground state is in some doubt; see the notes after the results.", "values": {"band_gap_eV": 9.74, "gap_type": "direct", "valence_top_at": "Γ", "conduction_bottom_at": "Γ", "least_direct_gap_eV": 9.74, "band_gap_with_spin_orbit_eV": 9.74}, "structure": {"cell": {"a": 4.617, "b": 5.283, "c": 12.122}, "sites": [["Mg", "4a", 0.2298, 0.1564, 0.3848], ["Al", "4a", 0.2309, 0.8492, 0.6048], ["F", "4a", 0.0483, 0.8337, 0.4562], ["F", "4a", 0.0683, 0.5601, 0.6349], ["F", "4a", 0.0714, 0.5328, 0.8612], ["F", "4a", 0.1011, 0.1205, 0.2338], ["F", "4a", 0.102, 0.8644, 0.0487]], "relaxed_in": "r²SCAN", "starting_structure": "a guess, made by putting other elements into another crystal's structure, and relaxing or resizing it with learned potentials"}, "ground_state": {"method": "r²SCAN", "program": "dft", "energy_above_hull_meV_per_atom": 53, "band_gap_eV": 8.33, "magnetic_order": "none"}, "notes_on_the_results": {"notes": ["Spin–orbit coupling doesn't change the gap in r²SCAN on this structure, and so is taken not to change HSE06's.", "The remaining notes are on the crystal's structure and ground state.", "Another structure of this formula, one built by analogy in space group C2/c, lies 16 meV per atom below the crystal."], "on_the_method": {"known_error": "In our tests on 19 halides to which it gave over 6 eV, HSE06 was 2 eV narrower than the measured gap on average."}}, "run_times": {"this_property": ["HSE06 single point with band energies (28 atoms, 18 k-points, bands at 6 k-points): 22 s on 16 vCPUs (AMD EPYC).", "r²SCAN+SOC single point with band energies (28 atoms, 32 k-points, with a search for the band edges over many further k-points): 2.2 min on 16 vCPUs (Intel Xeon).", "Together these used 42 vCPU-minutes.", "Of these, the runs added for a study of the band edges with spin–orbit coupling (methods run: r²SCAN+SOC) used 36 vCPU-minutes.", "A calculation may also rest on runs that weren't added for it."]}}